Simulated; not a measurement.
{"formula": "VO(TeO3)", "space_group": "P2_1/c", "property": "vacancy", "of": {"defect": "V vacancy", "charge": 0}, "method": {"name": "r²SCAN+U (U = 1 eV on V) supercell, relaxed in a fixed cell", "program": "dft", "known_error": ""}, "notes": ["It is in a ferromagnetic supercell of 96 atoms that repeats every 10.2 Å.", "With a U, the energy of elemental V has a shift that is fitted to measured formation enthalpies.", "In the compound the chemical potential of V is at most its element's, and wherever it is lower, the vacancy costs less by as much.", "Only the neutral defect was calculated, though in a crystal with a gap a charged one may cost less.", "The values leave out spin–orbit coupling.", "The remaining notes are on the crystal's structure and ground state.", "r²SCAN+U can choose the wrong magnetic order, or give one to a crystal that really has none.", "A U can give moments to a compound with one d electron that really has none, as it does the metal SrVO₃, and VO₂, whose ions really pair."], "caution": "Some of these results are doubtful; see the notes after them.", "values": {"formation_energy_with_its_atom_put_in_its_element_eV": 7.29, "element_as": "V's fitted energy", "change_of_net_moment_muB": -5.0}, "structure": {"cell": {"a": 5.114, "b": 4.944, "c": 12.675, "beta": 106}, "sites": [["V", "4e", 0.1182, 0.2237, 0.067], ["Te", "4e", 0.3223, 0.195, 0.3341], ["O", "4e", 0.0723, 0.0769, 0.2019], ["O", "4e", 0.126, 0.0491, 0.4304], ["O", "4e", 0.2391, 0.548, 0.5142], ["O", "4e", 0.4456, 0.1121, 0.6597]], "relaxed_in": "r²SCAN+U (U = 1 eV on V)", "starting_structure": "a calculated one from the Materials Project"}, "ground_state": {"method": "r²SCAN+U", "program": "dft", "energy_above_hull_meV_per_atom": 0, "magnetic_order": "ferromagnetic"}, "notes_on_the_results": {"notes": ["Those differ slightly, which adds to the error of any difference between the runs, and can by itself fail a check.", "Relaxing moves the nearest atoms: 4 O by 0.05 to 0.26 Å outwards. The distances that shorten by 0.4 Å or more, to under 3.6 Å, are 1 O–V from 2.03 to 1.61 Å, 2 O–Te from 2.67 to 1.98 Å, 1 O–Te from 3.00 to 2.44 Å, 1 Te–Te from 4.01 to 3.60 Å, 1 O–O from 3.31 to 2.84 Å and 1 O–O from 4.01 to 3.58 Å. One further Te atom moves by 0.7 Å.", "The crystal's gap in r²SCAN+U is 1.33 eV, and the vacancy leaves 4.0 empty states in it, about 0.9 eV above the valence band. Further empty levels lie down to about 0.1 eV under the conduction band.", "If V's charge in the crystal is +4, as was assumed, its vacancy leaves four holes. A U can hold them on single atoms, so relaxations were started with them on chosen atoms, and with none chosen. In the lowest, they go mainly to 1 V at 2.8 Å, 1 V at 3.3 Å, 1 V at 4.9 Å and 1 V at 6.3 Å from the empty site. The moment within those atoms' spheres is 0.0 to 0.1 μB, against 0.8 in the crystal. Of the four starts, one ended in that state. The start on 1 V at 2.8 Å, 1 V at 3.3 Å, 1 V at 4.9 Å and 1 V at 5.1 Å ended with them on 1 V at 2.8 Å, 2 V at 4.9 Å and 1 V at 5.1 Å, 0.34 eV higher. The start on 1 V at 2.8 Å, 2 V at 4.9 Å and 1 V at 5.1 Å ended with them on 1 V at 2.8 Å, 1 V at 3.3 Å and 2 V at 4.9 Å, 0.12 eV higher. The start on 2 V at 4.9 Å, 1 V at 5.1 Å and 1 V at 5.2 Å ended with them on 1 V at 2.8 Å, 1 V at 3.3 Å and 2 V at 4.9 Å, 0.12 eV higher. No start put a lone hole on a single anion. Other placements may be lower.", "A learned potential (PET-OMat) gave DFT its first guess, and found no other low minimum by pushing the atoms around this vacancy. Five further starting structures for DFT had a new bond or two between the vacancy's anions, or one anion moved into the empty site. Those gave no clearly lower form. Also relaxed: the same site from a starting structure with an anion in the empty site, 0.28 eV higher (its largest move is Te's 0.58 Å and its shortest new contact is O–V at 1.62 Å); the same site from a starting structure with bonded anions, 1.64 eV higher (its largest move is O's 0.74 Å and its shortest new contact is O–O at 1.43 Å); the same site from a starting structure with an anion in the empty site, 2.03 eV higher (its largest move is O's 0.86 Å and its shortest new contact is O–O at 1.44 Å).", "The remaining notes are on the crystal's structure and ground state.", "Another structure of this formula, a measured one (COD 1530411) in space group P2_1/c too but with its atoms arranged differently, lies 10 meV per atom above the crystal.", "The gap depends on the magnetic order: on the k-points of the final runs in r²SCAN+U, an order with opposed spins at +1.2 meV per V has a gap about 0.4 eV wider than the given order's."]}, "run_times": {"this_property": ["The learned potential PET-OMat, relaxations of a supercell with a vacancy (95 atoms, 1 defect position): 2.3 min on 16 vCPUs (Intel Xeon).", "r²SCAN+U relaxation in a fixed cell, 21 runs (6 k-points, spin-polarised): from 3.5 min (95 atoms, 11 steps) to 25 min (95 atoms, 30 steps) on 16 vCPUs, summing to 3.5 h.", "r²SCAN+U relaxation in a fixed cell (95 atoms, 6 k-points, spin-polarised, 13 steps): 35 min on 16 vCPUs (Intel Xeon).", "r²SCAN+U single point (24 atoms, 24 k-points, spin-polarised): 27 s on 4 vCPUs (Intel Xeon).", "r²SCAN+U single point, 3 runs (spin-polarised): from 22 s (24 atoms, 72 k-points) to 4.4 min (95 atoms, 18 k-points) on 16 vCPUs (Intel Xeon), summing to 8.1 min.", "Together these used 69 vCPU-hours.", "Its runs, timed or not, include those on the perfect crystal, but not any shared ones behind its element's energy."]}}